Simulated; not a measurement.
{"formula": "CuGa4AlTe8", "space_group": "P-42m", "property": "relaxed structure and formation energy", "method": {"name": "r²SCAN+rVV10", "program": "dft", "known_error": "On compounds with a large volume per atom in our tests, it missed measured formation enthalpies by 0.06 eV per atom and volumes by 1.7% on average. Its competing phases and elements may have used one too. Put on one zero, their energies agreed within 0.13 meV per atom in nine of ten, but about one magnetic run in fifty ended in another state."}, "notes": ["A learned potential took the relaxation's first steps, and DFT finished it. No distortion of lower symmetry was looked for, except any that an order of spins or orbitals brings, so the crystal may be unstable against one.", "The values with spin–orbit coupling rest on a further run, with no atom moved. All the others leave it out.", "The hull is built from a list of measured and predicted phases of these elements, in the same method. Most of those were relaxed by a learned potential and then loosely by DFT, which in a few left the potential's cell as it was.", "In our tests the cohesive energies of 22 transition metals missed by 0.4 eV per atom on average, and a compound carries its elements' errors in proportion.", "A label such as Te1 counts that element's sites, in the structure's order.", "The formation energy is relative to fcc Cu, α-Ga, fcc Al and trigonal Te.", "Our list of phases has no other structure of this formula, so none was compared.", "Its two gaps alone don't show whether spin–orbit coupling has inverted the bands.", "r²SCAN+rVV10 puts Cu's and Ag's filled d levels too high, so such a compound's gap is typically 0.6 to 1.1 eV too narrow, and can close.", "With spin–orbit coupling a gap in r²SCAN+rVV10 is usually too narrow, unless the bands are inverted, so it needn't be nearer the real one than the gap without."], "caution": "Some of these results are doubtful; see the notes after them.", "values": {"formation_energy_eV_per_atom": -0.386, "energy_above_hull_meV_per_atom": 8, "cohesive_energy_eV_per_atom": 3.25, "band_gap_eV": 0.51, "gap_is_direct": true, "least_direct_gap_eV": 0.51, "density_g_per_cm3": 5.54, "volume_Å3_per_atom": 29.79, "magnetic_order": "none", "formation_energy_with_spin_orbit_eV_per_atom": -0.378, "band_gap_with_spin_orbit_eV": 0.33, "least_direct_gap_with_spin_orbit_eV": 0.33, "dimensions_of_bonding": 3, "is_polar": false, "nearest_neighbours_Å": {"Cu–Te": 2.56, "Ga–Te": 2.61, "Al–Te": 2.63}, "neighbours": {"Cu": "4 Te at 2.56 Å [CuTe₄ tetrahedron, angles 106 to 116°]", "Ga": "4 Te (2 at 2.61 and 2 at 2.68 Å) [GaTe₄ tetrahedron, angles 103 to 113°]", "Al": "4 Te at 2.63 Å [AlTe₄ tetrahedron, angles 106 to 116°]", "Te1": "1 Al at 2.63 Å and 2 Ga at 2.68 Å", "Te2": "1 Cu at 2.56 Å and 2 Ga at 2.61 Å"}, "lowest_mixture_of_other_formulas": [{"formula": "CuGa5Te8", "space_group": "C2", "share_of_atoms": 0.75, "formation_energy_eV_per_atom": -0.369, "structure_is_by_analogy": true}, {"formula": "Al2Te3", "space_group": "P2_1/c", "share_of_atoms": 0.179, "formation_energy_eV_per_atom": -0.526, "structure_is_from": "the Materials Project"}, {"formula": "CuGaTe2", "space_group": "I-42d", "share_of_atoms": 0.071, "formation_energy_eV_per_atom": -0.32, "structure_is_from": "the Materials Project"}], "energy_above_that_mixture_meV_per_atom": 8}, "structure": {"cell": {"a": 5.908, "c": 11.949}, "sites": [["Cu", "1a", 0, 0, 0], ["Ga", "4m", 0, 0.5, 0.2434], ["Al", "1b", 0.5, 0.5, 0.5], ["Te", "4n", 0.2321, 0.2321, 0.3837], ["Te", "4n", 0.261, 0.261, 0.887]], "relaxed_in": "r²SCAN+rVV10", "before_relaxation": {"source": "a calculated one, made by putting other elements into a structure from the Materials Project or the Crystallography Open Database and relaxing it with the learned potential PET-OMat", "space_group": "P-42m", "cell": {"a": 6, "c": 12.132}, "sites": [["Cu", "1a", 0, 0, 0], ["Ga", "4m", 0, 0.5, 0.2444], ["Al", "1b", 0.5, 0.5, 0.5], ["Te", "4n", 0.2325, 0.2325, 0.385], ["Te", "4n", 0.2597, 0.2597, 0.8861]]}}, "notes_on_the_results": {"notes": ["With a gap as narrow as this crystal's, r²SCAN+rVV10 can put the wrong valley lowest, as it does in Ge.", "Through its 4 Te, Cu shares corners with 8 Ga. Through its 4 Te, Ga shares corners with 2 Cu, 4 Ga (Ga–Te–Ga 102 to 106°) and 2 Al. Through its 4 Te, Al shares corners with 8 Ga.", "No moments survive from a start with parallel spins.", "The band gap is direct, at Γ."]}, "run_times": {"relaxation_and_ground_state": ["The learned potential PET-MAD, first guess at the structure, which DFT may not use (14 atoms): 13 s on 4 vCPUs (AMD EPYC).", "r²SCAN+rVV10 single point, 4 runs (14 atoms): from 15 s (36 k-points) to 27 s (100 k-points) on 4 vCPUs (AMD EPYC), summing to 92 s.", "r²SCAN+rVV10 relaxation (14 atoms, 75 k-points, 5 steps): 16 s on 16 vCPUs (AMD EPYC).", "r²SCAN+rVV10 single point with band energies, 2 runs (14 atoms, 64 k-points): 14 s (bands at 31 k-points) and 22 s (bands at 58 k-points) on 16 vCPUs (AMD EPYC).", "r²SCAN+rVV10+SOC single point with band energies, 2 runs (14 atoms, 36 k-points): 26 s (bands at 9 k-points) and 26 s (with a search for the band edges over many further k-points) on 16 vCPUs (AMD EPYC).", "Together these used 35 vCPU-minutes."]}}